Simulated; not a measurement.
{"material": "amorphous Si₆₅Al₂₀Ca₁₅ oxide", "family": "silicate glasses and oxynitrides", "design": {"base": "Si", "second": "Ca", "second_percent": 15, "third": "Al", "third_percent": 20, "fourth": null, "fourth_percent": 0, "nitrogen": 0}, "nominal_atomic_percent": {"Al": 7.27, "Ca": 5.45, "O": 63.64, "Si": 23.64}, "method": "The learned potential PET-MAD-S 1.6 cooled 6 melts of about 101 atoms (starting temperature 3900 to 4200 K) at 86 to 93 K/ps, with its pressure corrected to DFT's, to 45% of their starting temperature, and then to 300 K in a few ps. r²SCAN+rVV10 then relaxed each glass's atoms and volume at 0 K. Springs kept the hot anions from pairing. So fast a quench leaves more disorder than a real glass has, and the composition may really crystallise or unmix. VASP then calculated the cells in r²SCAN+rVV10 at one k-point, without spin. A cell counts as relaxed if no force is over 0.15 eV/Å. A learned potential proposes how the ions follow a strain or a field, and directions in which it slides are pinned. That can leave one cell's modulus a fifth too high. The moduli are Voigt's averages, an upper bound. Neighbours are counted within 1.32 times the cation's usual distance to its three nearest anions, and their means are over the cations. The mean bond length averages each kind of bond's median. The formation energy is from the elements' crystals and molecules, whose runs had their own cutoff and k-meshes, with no correction. The electrons' responses are plain r²SCAN's. The spectrum is of independent electrons on a finer mesh, with the empty bands raised by HSE06's shift. Tauc's line is fitted where α is 30,000 to 200,000 per cm, and no gap is given where it ends well below the cells' lowest transitions. The index is at 633 nm, from ε∞ in a finite field, with that spectrum's dispersion.", "check_against_measurements": {"summary": "Against measurements on dense films and bulk glasses of oxides and oxynitrides, this method's mean error, and its root-mean-square error in a change, were: density 1% low and 5% (45 cases); Young's modulus 18% low and 21% (29 cases); index 1% high and 3% (34 cases); dielectric constant κ 3% low and 37% (76 cases); Tauc gap 13% low and 23% (31 cases, and 1 with no value). Over amorphous materials of all sorts, they were 1% high and 2% for 50 bond lengths, and 1% high and 13% for 53 coordination numbers. No formation energy or thermal conductivity was compared.", "properties": {"density": {"bar": "met", "least_change_taken_as_resolved": "12%"}, "Young's modulus": {"bar": "missed, with an error in a change of 21% (23% among films), against a bar of 11% and 64% for predicting no change", "least_change_taken_as_resolved": "26%"}, "refractive index": {"bar": "missed, with an error in a change of 4.1% among films, against a bar of 3.5% and 19% for predicting no change", "least_change_taken_as_resolved": "7%"}, "dielectric constant κ": {"bar": "missed, with an error in a change of 37% (45% among films), against a bar of 15% and 90% for predicting no change", "least_change_taken_as_resolved": "45%"}, "Tauc gap": {"bar": "missed, with an error in a change of 23%, against a bar of 9% and 39% for predicting no change", "least_change_taken_as_resolved": "26%"}, "mean bond length": {"bar": "missed, with an error in a change of 2.7% among films, against a bar of 2% and 22% for predicting no change", "least_change_taken_as_resolved": "4%"}, "mean coordination number": {"bar": "missed, with an error in a change of 13% (15% among films), against a bar of 10% and 69% for predicting no change", "least_change_taken_as_resolved": "17%"}}}, "density_g_per_cm3": {"mean": 2.455, "standard_error": 0.033, "cells": 6}, "youngs_modulus_gpa": {"mean": 68.48, "standard_error": 5.698, "cells": 5}, "refractive_index": {"mean": 1.524, "standard_error": 0.009, "cells": 4}, "static_dielectric_constant": {"mean": 5.76, "standard_error": 0.088, "cells": 4}, "tauc_gap_ev": {"mean": 6.814, "standard_error": 0.066, "cells": 4}, "mean_coordination": {"mean": 4.323, "standard_error": 0.042, "cells": 6}, "mean_bond_length_angstrom": {"mean": 1.814, "standard_error": 0.008, "cells": 6}, "formation_energy_ev_per_atom": {"mean": -3.078, "standard_error": 0.002, "cells": 6}, "reuss_lower_bound_on_youngs_modulus_gpa": 61.925, "neighbours": {"Al": {"O": {"number": 4.114, "median_distance_angstrom": 1.758}}, "Ca": {"O": {"number": 5.939, "median_distance_angstrom": 2.434}}, "O": {"Al": {"number": 0.47, "median_distance_angstrom": 1.758}, "Ca": {"number": 0.509, "median_distance_angstrom": 2.434}, "Si": {"number": 1.491, "median_distance_angstrom": 1.621}}, "Si": {"O": {"number": 4.014, "median_distance_angstrom": 1.621}}}, "spectrum": {"note": "Near and below the gap it includes the defect states that so fast a quench leaves.", "photon_energy_ev": [5.8, 6.3, 6.8, 7.3, 7.8, 8.3, 8.8, 9.3, 9.8], "epsilon_2": [0.003, 0.012, 0.038, 0.097, 0.205, 0.401, 0.693, 0.999, 1.29]}, "notes_on_the_results": {"remarks": ["Cell 5 gave no elastic constants. They came out unstable, which this method's noise can cause.", "HSE06's highest filled and lowest empty levels at Γ, which may be a defect's, lie 5.45, 5.22, 6.08, 5.36 eV apart in the cells. It puts the six levels on each side of the gap 1.19 eV further apart, on average, than r²SCAN does.", "Tauc's line is fitted to the cells' mean r²SCAN spectrum of independent electrons, raised by that much, where α is 30,000 to 200,000 cm⁻¹. α first reaches 10,000 cm⁻¹ at 6.95 eV and 100,000 cm⁻¹ at 8.35 eV.", "The cells' own indices are 1.532, 1.496, 1.539, 1.530, and those cells' mean density is 2.432 g/cm³."]}, "run_times": ["melt and quench on the learned potential PET-MAD-S 1.6 (with VASP's single points, to correct its pressure), 6 runs (99 to 104 atoms): 6,568 to 9,669 s each on 4 vCPUs (AMD EPYC).", "r²SCAN+rVV10 relaxation in VASP, 6 runs (99 to 104 atoms): 301 to 1,063 s each on 16 vCPUs (AMD EPYC, Intel Xeon).", "r²SCAN response to a field in VASP, 4 runs (99 to 104 atoms): 768 to 3,261 s each on 16 vCPUs (AMD EPYC, Intel Xeon).", "r²SCAN response to a field in VASP (again, by damped steps, as the Born charges had missed their sum rule) (102 atoms): 1,684 s on 16 vCPUs (Intel Xeon).", "r²SCAN+rVV10 force constants in VASP, 4 runs (99 to 104 atoms): 548 to 1,252 s each on 16 vCPUs (AMD EPYC, Intel Xeon).", "r²SCAN+rVV10 elastic constants in VASP, 5 runs (99 to 104 atoms): 828 to 1,751 s each on 16 vCPUs (AMD EPYC, Intel Xeon).", "HSE06 levels in VASP, 4 runs (99 to 104 atoms): 127 to 315 s each on 16 vCPUs (AMD EPYC, Intel Xeon).", "r²SCAN optical spectrum in VASP, 4 runs (99 to 104 atoms): 637 to 753 s each on 16 vCPUs (AMD EPYC).", "r²SCAN+rVV10 elastic constants in VASP, with no result: 1,093 s on 16 vCPUs (AMD EPYC)."]}